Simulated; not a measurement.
{"formula": "KNa2P3O9", "space_group": "P-1", "property": "point defect", "of": {"defect": "Cl on O's site", "site": ["O", "2i", 0.3943, 0.1067, 0.2294]}, "method": {"name": "r²SCAN supercell at one k-point, searched from several starting structures in PBEsol, corrected for its size, and set against HSE06's band edges", "program": "VASP 6.6.1, with our DFT code for the band edges and the permittivity, and pydefect 0.10.1 for the correction"}, "notes": ["The remaining notes are on the crystal's structure and ground state.", "The gap in r²SCAN is typically 20 to 30% too narrow, by our tests."], "caution": "Some of these results are doubtful; see the notes after them.", "values": {"host_band_gap_eV": 7.16, "stable_charges": [1, -1], "transition_levels": [{"charges": "+1/-1", "above_valence_band_eV": 4.5, "below_conduction_band_eV": 2.65}], "formation_energy_with_fermi_level_at_valence_band_top_eV": {"+1": -1.92, "0": 2.7, "-1": 7.09}, "formation_energy_with_fermi_level_in_mid_gap_eV": 1.66, "growth_for_these_energies": {"favours_the_defect": "most", "chemical_potentials_from_elements_at_0_K_eV": {"Cl": -1.2, "O": -3.0}, "in_equilibrium_with": ["Cl₂ gas at 1000 K and 1 bar", "elemental P", "solid NaPO₃ from the Materials Project", "solid KNaP₂O₆ (structure by analogy)", "solid KCl from the Materials Project"]}, "capture_of_a_carrier": {"charge_before": -1, "captures": "hole", "zero_phonon_line_eV": 4.39, "relaxation_energy_eV": 1.92, "mean_phonon_energy_meV": 55, "huang_rhys_factor": 34.7, "classical_barrier_to_nonradiative_capture_eV": 0.8, "emission_peak_if_radiative_eV": 2.47, "emission_width_at_300_K_eV": 0.86}}, "structure": {"cell": {"a": 6.728, "b": 6.878, "c": 9.449, "alpha": 86.91, "beta": 70.04, "gamma": 75.55}, "sites": [["K", "2i", 0.1588, 0.4648, 0.1628], ["Na", "2i", 0.2274, 0.9273, 0.8294], ["Na", "2i", 0.2851, 0.2166, 0.4869], ["P", "2i", 0.237, 0.7448, 0.4763], ["P", "2i", 0.2931, 0.9547, 0.1942], ["P", "2i", 0.3746, 0.3877, 0.7811], ["O", "2i", 0.0623, 0.6496, 0.5671], ["O", "2i", 0.1492, 0.8723, 0.3503], ["O", "2i", 0.1576, 0.0042, 0.0963], ["O", "2i", 0.248, 0.2659, 0.7386], ["O", "2i", 0.2583, 0.5785, 0.8697], ["O", "2i", 0.3326, 0.867, 0.548], ["O", "2i", 0.3943, 0.1067, 0.2294], ["O", "2i", 0.4317, 0.5682, 0.3662], ["O", "2i", 0.479, 0.7483, 0.1264]], "relaxed_in": "r²SCAN", "starting_structure": "a measured one from the Crystallography Open Database"}, "ground_state": {"method": "r²SCAN", "program": "our DFT code", "energy_above_hull_meV_per_atom": 1, "magnetic_order": "none"}, "notes_on_the_results": {"notes": ["Charges from +1 to −1 were calculated, in a supercell of 90 atoms whose images lie 10.8 Å apart. There, at one mean-value k-point, away from Γ, VASP relaxed 13 defect structures with PBEsol, and then, with r²SCAN, the best at each charge that the defect held. A relaxation stops, often at its first step in the second functional, once it is predicted to gain under 4 meV more in the first or 8 meV in the second, and that gain is counted. One that runs out of steps may have up to 50 meV left. The size correction (after Kumagai and Oba) uses a static permittivity of 5.4 to 6.7 by axis. Of three sites it is on the one that is lowest at a charge of +1, by 0.02 and 1.10 eV in PBEsol. Its other charges were started only there, and on another site its levels may differ. Of the nine sites that O has, only three were calculated.", "Aligned by the mean electrostatic potential, HSE06's valence-band top lies 0.84 eV below r²SCAN's, and its conduction-band bottom 0.29 eV above r²SCAN's, whose gap is 6.02 eV with the supercell's settings. Unless it is said below, a deep level stays put while those edges move, so its depth changes by that edge's shift.", "The level (+1/−1) takes more than one electron at once (negative U), and there the charge 0 lies 0.12 eV higher.", "At a charge of +1, it has 1 P at 2.00 Å and 2 Na at 2.62 to 2.81 Å, where O had 1 P at 1.49 Å and 2 Na at 2.36 to 2.39 Å, and lies 0.3 Å off the site. At a charge of −1, it has 2 Na at 2.48 to 2.60 Å, 1 K at 2.75 Å, 1 P at 2.79 Å and 1 O at 2.85 Å, where O had 1 P at 1.49 Å, 2 Na at 2.36 to 2.39 Å and 1 K at 2.75 Å, and lies 1.2 Å off the site, and one K atom has moved 0.8 Å away from the defect's site.", "These energies put the crystal 1 meV per atom above its competing phases of other formulas, which is within the functional's error, so it is taken as level with them, which narrows the chemical potentials' range or fixes them.", "At a charge of −1 the defect can capture a hole from the valence-band top, which frees 4.39 eV. The atoms then move, by 4.4 amu^½ Å in mass-weighted distance, and give 1.92 eV to phonons, so the emission peaks at 2.47 eV. Of that relaxation, 0.50 eV is the correction for the cell's size, mostly for the ions' polarisation beyond it. The motion and its forces are only those within the cell. By the forces that set off that motion, the phonons' mean energy is 55 meV, and so the Huang–Rhys factor is 35. That makes the band 0.77 eV wide at half its height in the cold, and 0.86 eV at 300 K. The two states' parabolas cross 0.80 eV up, which is the classical barrier to capture without light. Any error in HSE06's gap passes into these energies. This capture is at the level (0/−1), 4.39 eV above the valence-band top and 2.77 eV below the conduction-band bottom. That isn't among the levels above, since the state at a charge of 0 misses being stable by 0.12 eV where it comes nearest. In that state, with one unpaired electron and 68% of the atoms' spin on one P and one Cl, it has 1 P at 2.41 Å, 2 Na at 2.57 Å and 1 K at 2.83 Å, where O had 1 P at 1.49 Å, 2 Na at 2.36 to 2.39 Å and 1 K at 2.75 Å, and lies 0.8 Å off the site. Stiff modes rule the phonons' mean energy, so the Huang–Rhys factor is a lower bound. The hole is taken from its band's edge, though by this method it first traps itself in this crystal, by 1.23 eV, which would lower the zero-phonon line by as much. In our tests in GaN, this method's emission peaks were 0.15 to 0.9 eV too low.", "Cl₂ and O₂ are taken as no richer than at 1000 K and 1 bar, and all else is at 0 K. With the Fermi level less than 1.92 eV above the valence-band top, or less than 0.07 eV below the conduction-band bottom, its energy is below zero, so it would form until it had pushed the Fermi level back.", "Only the nearest neighbours are listed, so longer bonds may be left out. HSE06 often makes so wide a gap too narrow, by a few tenths of an eV or, in the widest, by over 2 eV, so levels may lie further from one edge or both than is given, and one just inside the true gap may be missed. The edges' error also passes into the formation energies of charged states, and of those with a shallow or localised carrier."], "on_the_method": {"known_error": "Twenty donors' levels were 0.15 eV from measured ones on average, but the seven deeper than 0.1 eV were 0.4 off and the worst 1.4; formation energies were 0.5 eV off for Schottky and Frenkel pairs, nearly all in halides, and a like calculation of neutral oxygen vacancies was 0.8 eV off."}}, "run_times": {"this_property": ["Our DFT code, r²SCAN single point (30 atoms, 24 k-points): 23 s on 4 vCPUs (AMD EPYC).", "Our DFT code, HSE06 single point with band energies (30 atoms, 18 k-points, bands at 3 k-points): 2.1 min on 16 vCPUs (AMD EPYC).", "Our DFT code, r²SCAN single point with band energies (30 atoms, 60 k-points, bands at 4 k-points): 13 s on 16 vCPUs (AMD EPYC).", "Our DFT code, r²SCAN DFPT Γ-point phonons, permittivity and Born charges with their ground state (30 atoms, 24 k-points, further k-points of its own for the field's response): 87 s on 16 vCPUs (AMD EPYC).", "pydefect, finite-size charge corrections, 13 runs: 2 to 3 s each on 4 vCPUs, summing to 30 s.", "Its runs, timed or not, include those on the perfect crystal, and any on an element, but not those behind its hull of competing phases."]}}